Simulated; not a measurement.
{"formula": "AgHg2GaF8", "space_group": "C2/m", "property": "effective masses", "method": {"name": "r²SCAN without spin–orbit coupling or phonons, as the bare bands' conductivity masses, averaged over each edge's carriers at 300 K", "program": "The DFT code and BoltzTraP2 26.3.1"}, "notes": ["A carrier's mass is the harmonic mean over directions.", "The distance to the next band is the least at one k-point, among the states within 0.1 eV of the edge.", "Spin–orbit coupling on its heavy atoms can change the masses markedly.", "Coordinates of k are in the reciprocal axes of the conventional cell.", "The remaining notes are on the crystal's structure and ground state.", "r²SCAN puts Cu's and Ag's filled d levels too high, so such a compound's gap is typically 1 to 2 eV too narrow, and can close."], "caution": "Some of these results are doubtful; see the notes after them.", "structure": {"cell": {"a": 7.073, "b": 7.04, "c": 7.135, "beta": 94.97}, "sites": [["Ag", "2a", 0, 0, 0], ["Hg", "4i", 0.4519, 0, 0.745], ["Ga", "2c", 0, 0, 0.5], ["F", "4i", 0.2713, 0, 0.4784], ["F", "4i", 0.3169, 0, 0.0254], ["F", "8j", 0.0365, 0.1823, 0.6925]], "relaxed_in": "r²SCAN", "starting_structure": "a calculated one from the Alexandria database"}, "values": {"electron_mass_mₑ": 0.52, "electron_masses_by_direction_mₑ": {"at 11° from the normal to the ab plane": 0.44, "along b": 0.55, "at 11° from a": 0.61}, "electron_density_of_states_mass_mₑ": 0.53, "effective_density_of_conduction_states_at_300_K_per_cm3": 9.6e+18, "conduction_bottom_at": "Γ", "distance_to_the_next_conduction_band_eV": 2.54, "hole_mass_mₑ": 3.7, "hole_masses_by_direction_mₑ": {"along a": 1.4, "normal to the ab plane": 11, "along b": 43}, "hole_density_of_states_mass_mₑ": 11, "effective_density_of_valence_states_at_300_K_per_cm3": 9.4e+20, "valence_top_at": "zone-boundary point k = (0.5, 0.5, −0.5)", "distance_to_the_next_valence_band_eV": 0.69}, "ground_state": {"method": "r²SCAN", "program": "dft", "energy_above_hull_meV_per_atom": 44, "magnetic_order": "none"}, "notes_on_the_results": {"notes": ["The gap of these bands, 0.40 eV, is well under HSE06's with spin–orbit coupling, 1.71, so their edges may be other states than the real ones, or have other shapes."], "on_the_method": {"known_error": "We have no test on bands as narrow as its holes', whose masses depend strongly on the functional, and whose real carriers often hop as small polarons."}}, "run_times": {"this_property": ["r²SCAN single point with band energies, 5 runs (12 atoms, 147 k-points): from 6 s (bands at 89 k-points) to 23 s (bands at 320 k-points) on 16 vCPUs (Intel Xeon), summing to 67 s.", "r²SCAN single point with band energies (12 atoms, 147 k-points, bands at 1 k-point): 15 s on 4 vCPUs (Intel Xeon).", "BoltzTraP2, band interpolation and Boltzmann transport (12 atoms, 2 bands, 610 irreducible k-points): 6 s on 4 vCPUs (Intel Xeon).", "Together these used 19 vCPU-minutes."]}}